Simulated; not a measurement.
{"formula": "K3InBr6", "space_group": "P2_1/c", "property": "electric field gradients and quadrupole couplings", "method": {"name": "r²SCAN+rVV10", "program": "dft", "known_error": "In our tests on 74 crystals, 83 quadrupole couplings of various elements lay typically 10% from the measured ones, and within 25% four times in five, though small ones can be far off."}, "notes": ["The gradients are for atoms at rest. Vzz is the tensor's principal value of largest size. A coupling is the size of eQVzz/h, for the isotope's tabulated quadrupole moment Q (Stone, IAEA, INDC(NDS)-0833, 2021). A site's number counts its element's sites in the structure's order.", "Spin–orbit coupling is left out, which can move the gradients at and beside In. In our tests it moved some heavy elements' by next to nothing, and Bi's in Bi₂Se₃ by over half.", "The remaining notes are on the crystal's structure and ground state.", "The gap of a halide in r²SCAN+rVV10 is typically 25 to 35% too narrow, by our tests."], "caution": "Some of these results are doubtful; see the notes after them.", "values": {"sites": {"K1": {"Vzz_1e21_V_per_m2": 0.56, "asymmetry": 0.1, "isotope": "39K", "quadrupole_coupling_size_MHz": 0.811, "highest_NQR_line_MHz": 0.406}, "K2": {"Vzz_1e21_V_per_m2": -0.96, "asymmetry": 0.82, "isotope": "39K", "quadrupole_coupling_size_MHz": 1.4, "highest_NQR_line_MHz": 0.773}, "In": {"Vzz_1e21_V_per_m2": 1.73, "asymmetry": 0.21, "isotope": "115In", "quadrupole_coupling_size_MHz": 32.4, "highest_NQR_line_MHz": 5.38}, "Br1": {"Vzz_1e21_V_per_m2": 24.4, "asymmetry": 0.03, "Vzz_axis": "towards a neighbouring In", "isotope": "79Br", "quadrupole_coupling_size_MHz": 182, "highest_NQR_line_MHz": 90.9}, "Br2": {"Vzz_1e21_V_per_m2": 24.6, "asymmetry": 0.15, "Vzz_axis": "towards a neighbouring In", "isotope": "79Br", "quadrupole_coupling_size_MHz": 183, "highest_NQR_line_MHz": 92.0}, "Br3": {"Vzz_1e21_V_per_m2": 25.2, "asymmetry": 0.16, "Vzz_axis": "towards a neighbouring In", "isotope": "79Br", "quadrupole_coupling_size_MHz": 188, "highest_NQR_line_MHz": 94.5}}}, "structure": {"cell": {"a": 7.442, "b": 8.208, "c": 13.111, "beta": 123.54}, "sites": [["K", "2a", 0, 0, 0], ["K", "4e", 0.213, 0.0938, 0.7515], ["In", "2d", 0.5, 0, 0.5], ["Br", "4e", 0.1446, 0.1648, 0.4437], ["Br", "4e", 0.2792, 0.7153, 0.4333], ["Br", "4e", 0.4015, 0.0431, 0.272]], "relaxed_in": "r²SCAN+rVV10", "starting_structure": "a calculated one from the Alexandria database"}, "ground_state": {"method": "r²SCAN+rVV10", "program": "dft", "energy_above_hull_meV_per_atom": 0, "magnetic_order": "none"}, "notes_on_the_results": {"notes": ["By Löwdin's projections, Br1's p orbital along the axis of Vzz holds 1.69 electrons, and the two across it 1.94 each on average; Br2's p orbital along the axis of Vzz holds 1.70 electrons, and the two across it 1.94 each on average; Br3's p orbital along the axis of Vzz holds 1.68 electrons, and the two across it 1.94 each on average. These counts move charge from anions to cations, so they compare only between sites with like neighbours, and to about 0.03 electron. In our tests such counts followed large changes of a gradient, but not always those of about 10%.", "Where the asymmetry is near 1, Vzz's sign and axis say little.", "The remaining notes are on the crystal's structure and ground state.", "Learned potentials relaxed some other structures of this formula and put them higher, and DFT didn't calculate them, so one may still be lower."]}, "run_times": {"this_property": ["r²SCAN+rVV10 single point with electric field gradients (20 atoms, 60 k-points): 16 s on 16 vCPUs (Intel Xeon).", "r²SCAN+rVV10 single point (20 atoms, 60 k-points): 22 s on 16 vCPUs (Intel Xeon).", "Together these used 10 vCPU-minutes."]}}